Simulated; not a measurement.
{"formula": "Rb4AuOBr", "space_group": "I4mm", "property": "effective masses", "method": {"name": "r²SCAN+rVV10 without spin–orbit coupling or phonons, as the bare bands' conductivity masses, averaged over each edge's carriers at 300 K", "program": "The DFT code and BoltzTraP2 26.3.1"}, "notes": ["A carrier's mass is the harmonic mean over directions.", "The distance to the next band is the least at one k-point, among the states within 0.1 eV of the edge.", "Spin–orbit coupling on its heavy atoms can change the masses markedly.", "Values are capped at 50 mₑ. A heavier mass is only rough, and the interpolation's noise can make it far too light.", "Coordinates of k are in the reciprocal axes of the conventional cell."], "caution": "Some of these results are doubtful; see the notes after them.", "values": {"electron_mass_mₑ": 0.73, "electron_masses_by_direction_mₑ": {"in the ab plane": 0.49, "along c": "over 50"}, "electron_density_of_states_mass_mₑ": 2.7, "effective_density_of_conduction_states_at_300_K_per_cm3": 1.1e+20, "conduction_bottom_at": "zone-boundary point k = (0.5, 0, 0.5)", "distance_to_the_next_conduction_band_eV": 1.12, "hole_mass_mₑ": 1.4, "hole_masses_by_direction_mₑ": {"in the ab plane": 0.96, "along c": "over 50"}, "hole_density_of_states_mass_mₑ": 6.6, "effective_density_of_valence_states_at_300_K_per_cm3": 4.3e+20, "valence_top_at": "Γ", "distance_to_the_next_valence_band_eV": 0.0}, "structure": {"cell": {"a": 5.392, "c": 17.101}, "sites": [["Rb", "2a", 0, 0, 0], ["Rb", "2a", 0, 0, 0.3122], ["Rb", "4b", 0, 0.5, 0.1545], ["Au", "2a", 0, 0, 0.7972], ["O", "2a", 0, 0, 0.1554], ["Br", "2a", 0, 0, 0.5149]], "relaxed_in": "r²SCAN+rVV10", "starting_structure": "a calculated one from the Alexandria database"}, "ground_state": {"method": "r²SCAN+rVV10", "program": "dft", "energy_above_hull_meV_per_atom": 34, "magnetic_order": "none"}, "notes_on_the_results": {"notes": ["Electrons, whose edge lies at the zone-boundary point k = (0.5, 0, 0.5): 0.49 mₑ in the ab plane and 120 along c, with a harmonic mean of 0.73. Their density-of-states mass, with all bands and valleys, is 2.73 mₑ. At the edge's own wavevector, the next band lies 1.27 eV higher. Among the states within 0.1 eV of the edge, that vertical distance falls to about 1.12 eV.", "Holes, whose edge lies at Γ: 0.96 mₑ in the ab plane and over 440 along c, with a harmonic mean of 1.44. Their density-of-states mass, with all bands and valleys, is 6.60 mₑ. Two bands meet at the edge, to within 5 meV.", "The gap of these bands, 0.66 eV, is well under HSE06's with spin–orbit coupling, 1.47, so their edges may be other states than the real ones, or have other shapes.", "The remaining notes are on the crystal's structure and ground state.", "In our tests on compounds of Rh, Ir, Pd, Pt or Au with oxygen or a halogen, so narrow a gap in r²SCAN+rVV10 was typically 45 to 65% narrower than HSE06's, which may itself be too wide."], "on_the_method": {"known_error": "These bands' gap is far from HSE06's, which our tests don't cover, and a light band's mass can then be off by a factor of two or more."}}, "run_times": {"this_property": ["r²SCAN+rVV10 single point with band energies, 2 runs (7 atoms, 100 k-points): 14 s (bands at 1 k-point) and 19 s (bands at 30 k-points) on 4 vCPUs (Intel Xeon).", "r²SCAN+rVV10 single point with band energies, 5 runs (7 atoms, 100 k-points): from 7 s (bands at 238 k-points) to 35 s (bands at 169 k-points) on 16 vCPUs, summing to 95 s.", "BoltzTraP2, band interpolation and Boltzmann transport (7 atoms, 3 bands, 648 irreducible k-points): 15 s on 4 vCPUs (Intel Xeon).", "Together these used 29 vCPU-minutes."]}}